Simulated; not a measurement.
{"film": "amorphous Ga–Zn oxide (Ga:Zn = 1:1)", "defect": "one added H", "series": "Added H atoms in amorphous Ga–Zn oxide (Ga:Zn = 1:1), from site to site", "method": "Plane-wave PAW DFT in our DFT code, at the one k-point (¼, ¼, ¼) and at the film's own fixed lattice. r²SCAN found the structures, with the middle of a smooth cutoff at 330 eV in the searches and then at 540 eV. HSE06, DD-PBE0 and HISS are single points at those structures, at 510 eV. DD-PBE0 has 1/ε∞ = 0.306 of exact exchange, by the film's calculated ε∞, and HISS is a double range-separated hybrid. An even number of electrons was relaxed without spin, and then tested for a lower magnetic state in r²SCAN, but in the hybrids only at saddles with a narrow gap. \"HSE06, relaxed\" is no single point, but has each structure converged again in HSE06. At each charge DFT relaxed starting structures about the site, and for a full shell that stayed there a learned potential proposed more. The lowest form at the site was taken, which needn't be the lowest in the cell. Where hops were searched, it then settled, step by step, into any lower minimum that it reaches with its electrons kept, either over less than 0.2 eV or, if that minimum is no hop away, by a way no higher than its lowest hop. Values are for the settled form unless they say otherwise. H was searched throughout one sphere, of radius 3.5 Å about an O, so its forms lie at different places. At +1 it's a hydroxyl. At −1 it was searched as H⁻ on metal, and separately as a hydroxyl beside two electrons that metals trap within 4.2 Å of the H, and a level takes the lower of those in each method unless it says otherwise. That second search mostly began by drawing two metals together as the O between them made way. It had no learned potential, hops or settling, so how fast its form arises is unknown, and charge 0 wasn't started from it. A hop moves an O or H by over 1.5 Å to another site, or changes what an H is bonded to. It keeps any trapped electrons at every minimum and saddle on its way, and in r²SCAN has a barrier back of at least 0.15 eV. Its barrier is r²SCAN's highest saddle over the start, with no zero-point energy or correction for images. Where it has several, those within 0.1 eV of that one were tested too, and some lower ones, as where its prefactor is large. Its rate adds the waiting time over any of them that lengthens the wait by a quarter or more in some method. An untested one may still be the slowest. A rate is along that one way, and counts no time in any minimum but the start. A hop's end may fall further. A single hop may be undone, so these aren't the activation energies of diffusion. Climbing-image nudged elastic bands (NEBs) ran towards the likeliest neighbouring minima. A saddle was sought at each hump, and any that converged was relaxed down both sides, until saddles, or NEBs with no hump, joined the two ends, or a few rounds had run. The lowest hops found are given, with each sort of end in turn. Rates are from harmonic transition-state theory with quantum modes and no thermal expansion, times Skodje and Truhlar's tunnelling factor for a parabolic barrier. A prefactor is one saddle's rate divided by exp(−barrier/kT), so it includes the zero-point energy, which the barrier leaves out. Every method's rate has r²SCAN's prefactor, in which any other mode within 15 cm⁻¹ of zero counts as 15. The modes are the whole cell's, at the lower cutoff. Structures and charges are r²SCAN's. In, Ga and Zn count as bonded to O within 2.65, 2.35 and 2.5 Å, and to H within 2.45, 2.2 and 2.25. A bond to O is broken or made if it passes that by 0.15 Å on both sides. Coordinates are in Å from the O, the vacant site, the H or the middle of two H.", "film's_making": "The film is modelled by 8 cubic, periodic and stoichiometric cells of 162 atoms, with no surface and no hydrogen of their own. A learned potential cooled each from a melt, at 10 K/ps from 1,900 to 700 K, at no pressure. r²SCAN relaxed the cells to zero pressure, though a cube keeps a shear stress of about 1 GPa, and aged them: it put a vacancy (neutral, and +2) or a proton at each O, or a hydride beside each metal atom, relaxed, undid that and relaxed again, and kept any form that was over 0.04 eV lower with no O–O or metal–metal bond. A wider search can still find lower ones. A sputtered or ALD film isn't made so, and its structure may differ.", "known_errors": "At 34 sites r²SCAN's search was repeated with twice the effort and another seed. Of their 50 lowest barriers, 37 stayed within 0.05 eV. The rest moved by a median of 24%, and three several-fold, mostly as the defect began in another form. At the full cutoff and with opposite finite differences, 12 hops' r²SCAN prefactors moved by 0.08 of a decade (root mean square; 20%), but the harmonic approximation itself wasn't tested. Converged again in cells eight times as large, in r²SCAN at the lower cutoff, 61 barriers moved by 0.10 eV (root mean square; 12% of their mean), and most where the defect rearranges the film widely. Nine more had saddles whose filled level lay over r²SCAN's conduction edge or within 0.3 eV of it, and at least four of those ionised. Even with their electrons kept at the defect, the nine fell by 25% on average (17% in HSE06 at those structures), and two by over 75%. At the same structures, 31 r²SCAN barriers differed in VASP by 0.05 eV (root mean square; 6%). Against the RPA at the same structures, 36 barriers of defects with H were on average 12% lower in r²SCAN, and 7 to 8% in HSE06 and DD-PBE0, while HISS's scattered by 12%. For 24 of bare vacancies, the root mean square difference was 5% in HSE06 and DD-PBE0, 10% in r²SCAN and 14% in HISS. ", "lab_check": "We found no measurement of single hops in a film, or of H⁻'s, so only H⁺'s long-range diffusion was tested. For H⁺ in crystalline In₂O₃, HSE06's diffusivity at 450 °C was 6 times the measured one, within our bar of 30 times, but its activation energy was 44% (0.21 eV) too high, which misses our bar of 25%. In amorphous InGaZnO₄, HSE06's diffusivity (a geometric mean of eight cells) was off from four measured ones by a factor of 12 (from the logarithms' root mean square), within the bar of 30, being about 12 times too low at 100 °C and 19 times too high at 400. Its activation energy was 54% (0.44 eV) over the slope through those four, which misses the bar of 25%, and the other methods' were 46 to 68% over. The search was widened after the first comparison, in which HSE06 had a factor of 14 and 61%. The four are from one study, by way of a later paper's figure, of films rich in H whose ratio we took to be 1:1:1, and don't lie on one line: deuterium's slope up to 200 °C is 0.89 eV, and H's from 300 °C is 1.29. In crystalline ZnO, where we set no bar as measured slopes disagree, HSE06's diffusivity at 300 °C was about 85 times two measured ones, which traps may lower. Models of films' anneals and transistors' drift that were built on like calculations have missed their tests against measurements.", "cell": {"atoms": "Ga36 Zn36 O90", "side_Å": 12.61, "film's_density_g/cm³": 5.17}, "site": "cell 1, site 138, an O that was chosen at random, apart from its cell's others", "charges": [{"charge": "+1", "start": {"hydrogen_is": "a hydroxyl", "hydrogen": [{"nearest_O_Å": 0.972, "next_O_Å": 2.28, "between_those_O_Å": 3.17, "nearest_O's_metals": "Ga at 1.87 Å (4 O), Ga at 2.06 Å (5 O)", "Bader_charge_e": 0.6}]}, "search": "19 relaxations at neighbouring places, 26 NEBs and 34 saddles", "hops": [{"hop": "the proton moves to another O", "saddles_on_the_way": 2, "H_moves_Å": [3.8], "film's_change": {"furthest_move": "O by 0.79 Å", "move_over_0.5_Å": "1 O, 1 Zn and 1 Ga", "bonds_broken": "1 Ga–O and 1 Zn–O", "bonds_made": "2 Zn–O"}, "saddle": {"its_unstable_mode_moves_most": "H", "hydrogen": [{"nearest_O_Å": 1.119, "next_O_Å": 1.37, "between_those_O_Å": 2.46, "nearest_O's_metals": "Ga at 1.90 Å (4 O), Zn at 1.97 Å (3 O), Zn at 2.15 Å (4 O)", "Bader_charge_e": 0.61}], "atoms_within_3.5_Å_of_the_moving_H_xyz": "H 0.00 0.00 0.00; O 0.78 0.78 -0.22; O -0.89 -0.81 0.64; Zn -0.21 1.89 1.33; Ga 2.36 -0.17 0.22; Ga 0.09 -1.03 2.15; Ga -2.46 0.07 -0.01; O 1.67 -1.68 1.15; Zn 0.70 1.74 -1.93; O -2.05 1.81 0.62; O -2.16 -0.78 -1.71; O 0.29 0.66 2.84; O 0.51 -2.13 -1.97; Zn 0.99 -2.95 -0.30; O 2.78 -0.48 -1.57; O -1.07 1.90 -2.50; Ga -1.36 -2.39 -2.09", "imaginary_wavenumber_cm⁻¹": 294}, "end": {"hydrogen_is": "a hydroxyl", "hydrogen": [{"nearest_O_Å": 0.973, "next_O_Å": 2.46, "between_those_O_Å": 3.15, "nearest_O's_metals": "Ga at 1.94 Å (4 O), Zn at 2.08 Å (4 O), Zn at 2.15 Å (4 O)", "Bader_charge_e": 0.58}]}, "end_over_the_start_eV": {"r²SCAN": 0.48, "HSE06": 0.47, "DD-PBE0": 0.42, "HISS": 0.36, "HSE06, relaxed": 0.47}, "barrier_eV": {"r²SCAN": 0.65, "HSE06": 0.68, "DD-PBE0": 0.7, "HISS": 0.78, "HSE06, relaxed": 0.68}, "barrier's_range_across_methods": {"eV": 0.13, "percent_of_their_mean": 19}, "zero-point_change_eV": -0.09, "rates": {"100 °C": {"prefactor_THz": 50.0, "log10_of_the_rate_per_second": {"r²SCAN": 5.0, "HSE06": 4.5, "DD-PBE0": 4.2, "HISS": 3.1, "HSE06, relaxed": 4.5}, "range_in_decades": 1.8, "H's_rate_over_D's": 2.5}, "250 °C": {"prefactor_THz": 21.0, "log10_of_the_rate_per_second": {"r²SCAN": 7.1, "HSE06": 6.8, "DD-PBE0": 6.6, "HISS": 5.8, "HSE06, relaxed": 6.7}, "range_in_decades": 1.3, "H's_rate_over_D's": 2.0}, "400 °C": {"prefactor_THz": 13.0, "log10_of_the_rate_per_second": {"r²SCAN": 8.3, "HSE06": 8.0, "DD-PBE0": 7.9, "HISS": 7.3, "HSE06, relaxed": 8.0}, "range_in_decades": 1.0, "H's_rate_over_D's": 1.7}}}, {"hop": "the proton moves to another O", "saddles_on_the_way": 1, "H_moves_Å": [1.49], "film's_change": {"furthest_move": "O by 0.80 Å", "move_over_0.5_Å": "2 O, 1 Ga and 1 Zn", "bonds_broken": "1 Ga–O and 2 Zn–O", "bonds_made": "2 Zn–O"}, "saddle": {"its_unstable_mode_moves_most": "H", "hydrogen": [{"nearest_O_Å": 1.143, "next_O_Å": 1.34, "between_those_O_Å": 2.33, "nearest_O's_metals": "Ga at 1.92 Å (4 O), Ga at 1.93 Å (5 O), Ga at 2.09 Å (5 O)", "Bader_charge_e": 0.63}], "atoms_within_3.5_Å_of_the_moving_H_xyz": "H 0.00 0.00 0.00; O -0.95 0.55 -0.32; O 1.32 0.01 -0.25; Ga 0.44 1.30 -1.43; Ga -1.77 1.27 1.25; O -0.69 0.62 2.54; Ga 2.76 0.12 0.81; Ga -2.76 -0.28 -0.95; O -2.06 -1.98 -0.68; O 0.80 2.98 -0.75; O 0.82 0.41 -3.05; O -0.86 -2.44 2.06; O 0.73 -2.40 -2.18; O -3.32 0.54 0.65", "imaginary_wavenumber_cm⁻¹": 821}, "end": {"hydrogen_is": "a hydroxyl", "hydrogen": [{"nearest_O_Å": 0.978, "next_O_Å": 1.99, "between_those_O_Å": 2.61, "nearest_O's_metals": "Ga at 1.91 Å (4 O), Ga at 1.96 Å (4 O), Ga at 2.28 Å (5 O)", "Bader_charge_e": 0.62}]}, "end_over_the_start_eV": {"r²SCAN": 0.47, "HSE06": 0.44, "DD-PBE0": 0.4, "HISS": 0.32, "HSE06, relaxed": 0.44}, "barrier_eV": {"r²SCAN": 0.82, "HSE06": 0.83, "DD-PBE0": 0.87, "HISS": 0.94, "HSE06, relaxed": 0.83}, "barrier's_range_across_methods": {"eV": 0.12, "percent_of_their_mean": 14}, "zero-point_change_eV": -0.11, "rates": {"100 °C": {"prefactor_THz": 130.0, "log10_of_the_rate_per_second": {"r²SCAN": 3.0, "HSE06": 2.8, "DD-PBE0": 2.4, "HISS": 1.4, "HSE06, relaxed": 2.8}, "range_in_decades": 1.6, "H's_rate_over_D's": 4.0}, "250 °C": {"prefactor_THz": 40.0, "log10_of_the_rate_per_second": {"r²SCAN": 5.7, "HSE06": 5.6, "DD-PBE0": 5.2, "HISS": 4.5, "HSE06, relaxed": 5.6}, "range_in_decades": 1.1, "H's_rate_over_D's": 2.7}, "400 °C": {"prefactor_THz": 22.0, "log10_of_the_rate_per_second": {"r²SCAN": 7.2, "HSE06": 7.1, "DD-PBE0": 6.8, "HISS": 6.3, "HSE06, relaxed": 7.1}, "range_in_decades": 0.9, "H's_rate_over_D's": 2.2}}}, {"hop": "the proton moves to another O", "saddles_on_the_way": 3, "at_the_highest": "a rearrangement on the way", "H_moves_Å": [3.02], "film's_change": {"furthest_move": "Ga by 1.38 Å", "move_over_0.5_Å": "2 Ga, 3 O and 1 Zn", "bonds_broken": "2 Ga–O and 1 Zn–O", "bonds_made": "1 Ga–O and 1 Zn–O"}, "saddle": {"its_unstable_mode_moves_most": "Ga", "hydrogen": [{"nearest_O_Å": 0.99, "next_O_Å": 1.86, "between_those_O_Å": 2.77, "nearest_O's_metals": "Ga at 1.82 Å (3 O), Ga at 2.07 Å (5 O)", "Bader_charge_e": 0.62}], "moving_O's_metals": "Ga at 1.86 Å (4 O), Ga at 1.86 Å (4 O), Zn at 2.14 Å (4 O)", "atoms_within_3.5_Å_of_the_moving_O_xyz": "O 0.00 0.00 0.00; Ga -0.44 -1.60 0.83; Ga -1.30 0.65 -1.16; Zn 0.45 1.48 1.48; O 1.01 -1.57 1.99; O -1.14 2.43 -0.71; O -1.31 1.19 2.29; O -0.72 0.12 -2.83; Ga 2.68 -0.35 -1.17; O -0.41 -3.03 -0.35; O -2.15 -1.91 1.50; O -2.90 -0.13 -1.61; O 2.30 1.52 1.98", "imaginary_wavenumber_cm⁻¹": 76}, "end": {"hydrogen_is": "a hydroxyl", "hydrogen": [{"nearest_O_Å": 1.014, "next_O_Å": 1.67, "between_those_O_Å": 2.69, "nearest_O's_metals": "Ga at 1.93 Å (4 O), Zn at 2.19 Å (4 O), Zn at 2.20 Å (4 O)", "Bader_charge_e": 0.63}]}, "end_over_the_start_eV": {"r²SCAN": 0.74, "HSE06": 0.76, "DD-PBE0": 0.78, "HISS": 0.79, "HSE06, relaxed": 0.76}, "barrier_eV": {"r²SCAN": 0.9, "HSE06": 0.95, "DD-PBE0": 0.98, "HISS": 1.04, "HSE06, relaxed": 0.95}, "barrier's_range_across_methods": {"eV": 0.14, "percent_of_their_mean": 14}, "zero-point_change_eV": -0.02, "rates": {"100 °C": {"prefactor_THz": 2.5, "log10_of_the_rate_per_second": {"r²SCAN": 0.2, "HSE06": -0.4, "DD-PBE0": -0.8, "HISS": -1.7, "HSE06, relaxed": -0.4}, "range_in_decades": 1.8, "H's_rate_over_D's": 1.1}, "250 °C": {"prefactor_THz": 2.2, "log10_of_the_rate_per_second": {"r²SCAN": 3.6, "HSE06": 3.2, "DD-PBE0": 2.9, "HISS": 2.3, "HSE06, relaxed": 3.2}, "range_in_decades": 1.3, "H's_rate_over_D's": 1.1}, "400 °C": {"prefactor_THz": 2.0, "log10_of_the_rate_per_second": {"r²SCAN": 5.5, "HSE06": 5.2, "DD-PBE0": 5.0, "HISS": 4.5, "HSE06, relaxed": 5.2}, "range_in_decades": 1.0, "H's_rate_over_D's": 1.1}}}]}, {"charge": "−1", "start": {"hydrogen_is": "H on metal", "hydrogen": [{"nearest_O_Å": 2.613, "its_metals": "Zn at 1.59 Å (4 O)", "Bader_charge_e": -0.43}]}, "search": "22 relaxations at neighbouring places, 12 NEBs and 17 saddles", "ionising": "It can give electrons to the conduction band, as it becomes a hydroxyl. In r²SCAN the lowest such way found has its top 1.39 eV over the start. That is only an upper bound, and has no rate, since the band lies well over its true edge at this k-point.", "hops": [{"hop": "H moves among the metals", "saddles_on_the_way": 1, "H_moves_Å": [1.78], "film's_change": {"furthest_move": "Zn by 1.11 Å", "move_over_0.5_Å": "1 Zn", "bonds_made": "1 Zn–O"}, "saddle": {"its_unstable_mode_moves_most": "H", "hydrogen": [{"nearest_O_Å": 2.542, "its_metals": "Zn at 1.64 Å (4 O)", "Bader_charge_e": -0.45}], "atoms_within_3.5_Å_of_the_moving_H_xyz": "H 0.00 0.00 0.00; Zn 1.05 -0.95 0.84; Zn -1.11 0.81 2.12; O -0.87 -1.09 2.13; Zn -2.19 0.58 -1.18; O -1.74 1.93 0.22; Zn 1.37 2.01 0.95; O 1.93 1.49 -1.02; O 1.96 -1.60 -0.95; Ga 2.06 -0.11 -1.99; Zn -1.83 -2.18 0.76; O -2.90 -0.84 -0.14; O 2.49 0.07 1.74; O 0.60 -0.37 -3.10; O 0.49 1.76 2.74", "imaginary_wavenumber_cm⁻¹": 105}, "end": {"hydrogen_is": "H on metal", "hydrogen": [{"nearest_O_Å": 2.47, "its_metals": "Zn at 1.71 Å (4 O), Zn at 1.79 Å (4 O), Zn at 2.10 Å (4 O)", "Bader_charge_e": -0.45}]}, "end_over_the_start_eV": {"r²SCAN": 0.11, "HSE06": 0.07, "DD-PBE0": 0.05, "HISS": 0.04, "HSE06, relaxed": 0.07}, "barrier_eV": {"r²SCAN": 0.29, "HSE06": 0.29, "DD-PBE0": 0.3, "HISS": 0.35, "HSE06, relaxed": 0.29}, "barrier's_range_across_methods": {"eV": 0.06, "percent_of_their_mean": 20}, "zero-point_change_eV": -0.03, "rates": {"100 °C": {"prefactor_THz": 15.0, "log10_of_the_rate_per_second": {"r²SCAN": 9.2, "HSE06": 9.3, "DD-PBE0": 9.1, "HISS": 8.5, "HSE06, relaxed": 9.3}, "range_in_decades": 0.8, "H's_rate_over_D's": 1.2}, "250 °C": {"prefactor_THz": 12.0, "log10_of_the_rate_per_second": {"r²SCAN": 10.3, "HSE06": 10.3, "DD-PBE0": 10.2, "HISS": 9.8, "HSE06, relaxed": 10.3}, "range_in_decades": 0.6, "H's_rate_over_D's": 1.1}, "400 °C": {"prefactor_THz": 12.0, "log10_of_the_rate_per_second": {"r²SCAN": 10.9, "HSE06": 10.9, "DD-PBE0": 10.8, "HISS": 10.5, "HSE06, relaxed": 10.9}, "range_in_decades": 0.4, "H's_rate_over_D's": 1.1}}}, {"hop": "H moves among the metals", "saddles_on_the_way": 1, "H_moves_Å": [1.62], "film's_change": {"furthest_move": "Ga by 0.94 Å", "move_over_0.5_Å": "1 Ga, 1 Zn and 1 O", "bonds_broken": "1 Ga–O and 1 Zn–O", "bonds_made": "1 Zn–O"}, "saddle": {"its_unstable_mode_moves_most": "H", "hydrogen": [{"nearest_O_Å": 2.383, "its_metals": "Zn at 1.56 Å (4 O)", "Bader_charge_e": -0.43}], "atoms_within_3.5_Å_of_the_moving_H_xyz": "H 0.00 0.00 0.00; Zn -1.43 -0.11 0.63; O 1.50 -1.18 -1.43; Ga -0.90 1.56 -1.74; Ga 2.56 -0.50 -0.09; O 0.06 2.56 -0.59; Ga -0.12 -2.01 -1.79; O -2.37 0.89 -0.98; O 2.36 1.05 0.93; O -1.72 -1.95 -0.98; O -1.21 1.46 2.17; Zn 2.01 2.36 -0.58; O 2.33 -1.91 1.08; Ga -0.55 2.93 1.17; O -2.42 -1.21 1.79", "imaginary_wavenumber_cm⁻¹": 170}, "end": {"hydrogen_is": "H on metal", "hydrogen": [{"nearest_O_Å": 2.357, "its_metals": "Ga at 1.67 Å (3 O), Zn at 1.84 Å (3 O)", "Bader_charge_e": -0.45}]}, "end_over_the_start_eV": {"r²SCAN": 0.24, "HSE06": 0.16, "DD-PBE0": 0.14, "HISS": 0.08, "HSE06, relaxed": 0.16}, "barrier_eV": {"r²SCAN": 0.51, "HSE06": 0.48, "DD-PBE0": 0.46, "HISS": 0.4, "HSE06, relaxed": 0.48}, "barrier's_range_across_methods": {"eV": 0.11, "percent_of_their_mean": 23}, "zero-point_change_eV": 0.03, "rates": {"100 °C": {"prefactor_THz": 1.3, "log10_of_the_rate_per_second": {"r²SCAN": 5.3, "HSE06": 5.6, "DD-PBE0": 5.9, "HISS": 6.7, "HSE06, relaxed": 5.6}, "range_in_decades": 1.5, "H's_rate_over_D's": 1.0}, "250 °C": {"prefactor_THz": 1.6, "log10_of_the_rate_per_second": {"r²SCAN": 7.3, "HSE06": 7.6, "DD-PBE0": 7.8, "HISS": 8.4, "HSE06, relaxed": 7.6}, "range_in_decades": 1.0, "H's_rate_over_D's": 1.1}, "400 °C": {"prefactor_THz": 1.8, "log10_of_the_rate_per_second": {"r²SCAN": 8.5, "HSE06": 8.7, "DD-PBE0": 8.8, "HISS": 9.3, "HSE06, relaxed": 8.6}, "range_in_decades": 0.8, "H's_rate_over_D's": 1.1}}}]}], "note_on_the_runs": "A run of rough relaxations has up to four, with the time of all and the steps of the longest.", "run_times": ["rough r²SCAN relaxations of a search, in our DFT code, 11 runs (163 atoms): 326 to 1,730 s each on 4 vCPUs (AMD EPYC, Intel Xeon).", "rough r²SCAN bands, with their saddles and descents, in our DFT code, 38 runs (163 atoms): 448 to 8,296 s each on 4 vCPUs (AMD EPYC, Intel Xeon).", "r²SCAN saddle search and single point, in our DFT code, 6 runs (163 atoms): 240 to 996 s each on 8 vCPUs (AMD EPYC, Intel Xeon).", "single points in HSE06, DD-PBE0, HISS, with the search for lower states, in our DFT code, 6 runs (163 atoms): 41 to 62 s each on one H100.", "HSE06 saddle search and single point, in our DFT code, 4 runs (163 atoms): 24 to 26 s each on one H100.", "r²SCAN relaxation and single point, in our DFT code, 5 runs (163 atoms): 173 to 564 s each on 8 vCPUs (AMD EPYC, Intel Xeon).", "HSE06 relaxation and single point, in our DFT code, 3 runs (163 atoms): 373 to 840 s each on 16 vCPUs (AMD EPYC, Intel Xeon).", "the whole cell's rough r²SCAN force constants, by finite differences, in our DFT code, 7 runs (163 atoms): 2,392 to 5,101 s each on 16 vCPUs (AMD EPYC, Intel Xeon).", "HSE06 relaxation and single point, in our DFT code, 2 runs (163 atoms): 20 to 22 s each on one H100.", "single points in HSE06, DD-PBE0, HISS, with the search for lower states, in our DFT code, 4 runs (163 atoms): 750 to 1,449 s each on 16 vCPUs (AMD EPYC, Intel Xeon).", "HSE06 saddle search and single point, in our DFT code (163 atoms): 1,005 s on 16 vCPUs (Intel Xeon).", "the whole cell's rough r²SCAN force constants, by finite differences, in our DFT code (163 atoms): 193 s on one H100.", "single points in r²SCAN, HSE06, DD-PBE0, HISS, with the search for lower states, in our DFT code, 2 runs (163 atoms): 54 s each on one H100."]}